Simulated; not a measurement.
{"formula": "HfVAu4", "space_group": "P4/mmm", "property": "magnetocrystalline anisotropy and orbital moments", "method": {"name": "r²SCAN with spin–orbit coupling, in the projected form, by second variation, summed by tetrahedra", "program": "dft", "known_error": "On 20 ferromagnetic metals in our tests, given their measured structures and orders, it had the measured easy direction for 16 and the anisotropy constant within a factor of two for 10, but another order can reverse its sign. r²SCAN has no unique form for spins that can tilt. On 60 random magnets with small cells, in the DFT code but with smearing, older PAW data and coarser k-meshes, the spin–orbit part in its multicollinear form, which we trust less, differed from the projected form's by a median of 21%, and had the other sign for 6. In the projected form, second variation came within 10% of self-consistent runs for 56 of the 58 of those that had both."}, "notes": ["In the calculated order, spins are opposed in half of the V–V pairs at 3.50 Å and in all at 4.95 Å. The real crystal's pattern can be another.", "With so heavy an element, second variation can be a third off a self-consistent result.", "The anisotropy is for 0 K, and includes the dipolar energy. We haven't tested the orbital moments against measurements.", "The remaining notes are on the crystal's structure and ground state.", "r²SCAN can give a metal moments that are too large, or that the real one lacks, and can choose the wrong order."], "caution": "The crystal's structure or ground state is in some doubt; see the notes after the results.", "structure": {"cell": {"a": 3.503, "c": 8.607}, "sites": [["Hf", "1a", 0, 0, 0], ["V", "1d", 0.5, 0.5, 0.5], ["Au", "2g", 0, 0, 0.3389], ["Au", "2h", 0.5, 0.5, 0.1696]], "relaxed_in": "r²SCAN", "starting_structure": "a calculated one from the Open Quantum Materials Database"}, "values": {"anisotropy_constant_MJ_per_m3": 0.21, "anisotropy_energy_meV_per_magnetic_atom": 0.14, "easy_axis": "b", "hard_axis": "a", "direction_is_clear_of_the_k_point_error": true, "orbital_moments_μB": {"spins along b": {"V": -0.015}, "spins along c": {"V": 0.032}}}, "ground_state": {"method": "r²SCAN", "program": "dft", "energy_above_hull_meV_per_atom": 8, "magnetic_order": "antiferromagnetic"}, "notes_on_the_results": {"notes": ["Spin–orbit coupling is added to the collinear state by second variation. In r²SCAN the spin moments within atomic spheres are V ±2.27 μB.", "The easiest direction is b. Spins along c cost 0.138 meV per magnetic atom more, and along a, the hardest, 0.333. The barrier between the first two is K = 0.209 MJ/m³, to within about 0.010 from the k-points and how they are summed. The order has less symmetry than the crystal, and this is for the domain whose spins are reversed by the shortest step along b and kept by that along a.", "In meV per magnetic atom, the energy along c less that along b is made of +0.150 from spin–orbit coupling in second variation with smearing, +0.013 from removing the smearing and −0.025 from the dipolar fields between the atoms (without a sample's shape). Half the change in each element's spin–orbit energy is Hf −0.192, V +0.138, Au +0.168. That splits what two elements cause together equally between them, and would add up to the first part if second order were exact.", "Orbital moments are means over a site's atoms, projected on orthogonalised (Löwdin) atomic orbitals, in second variation, and positive where parallel to the atom's spin.", "The dipolar part is summed over the spin density of the run without spin–orbit coupling. It leaves out each atom's field on itself, taking an atom to be all the points that lie nearest to it.", "In its projected form, r²SCAN sees the spin density only along the direction that is being tested, so a tilt of the spins away from that direction has no exchange field.", "The finest k-mesh has 2,048 points. The directions' energies are summed on it by tetrahedra, which have no smearing but converge more slowly with the k-mesh. The density, the spin and orbital moments and the elements' shares have a Gaussian smearing of 0.1 eV. The PAW data and the cutoff, of 462 eV, are the defaults of the DFT code.", "The remaining notes are on the crystal's structure and ground state.", "In its magnetic order, a distortion strains the crystal by up to 0.9%, which is averaged out in the structure that is given."]}, "run_times": {"this_property": ["r²SCAN single point (12 atoms, 256 k-points, spin-polarised): 31 s on 8 vCPUs (Intel Xeon).", "NumPy and SciPy, dipolar sum over the spin density: 5 s on 8 vCPUs (Intel Xeon).", "r²SCAN single point with force-theorem magnetic anisotropy, continued from the converged state, 2 runs (12 atoms, 256 k-points, spin-polarised): 2.1 min and 5.6 min (2,048-point k-mesh for the non-self-consistent bands) on 8 vCPUs (Intel Xeon).", "Together these used 66 vCPU-minutes."]}}